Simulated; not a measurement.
{"formula": "Ba2Ca(BO3)2", "space_group": "C2/m", "property": "point defect", "of": {"defect": "La on Ba's site"}, "method": {"name": "HSE06 supercell at one k-point, with the atoms held where r²SCAN left them after a search in PBEsol, and corrected for its size", "program": "VASP 6.6.1, with our DFT code for the band gap and the permittivities, and pydefect 0.10.1 for the correction", "known_error": "Twenty donors' levels were 0.13 eV from measured ones on average, but the eight deeper than 0.1 eV were 0.3 off and the worst 1.2."}, "notes": ["Charges from +1 to −3 were calculated, in a supercell of 66 atoms whose images lie 9.7 Å apart. There, at one mean-value k-point, away from Γ, VASP relaxed 20 defect structures with PBEsol, and then, with r²SCAN, the best at each charge that the defect held. A relaxation stops, often at its first step in the second functional, once it is predicted to gain under 4 meV more in the first or 8 meV in the second, and that gain is counted. One that runs out of steps may have up to 50 meV left. The size correction (after Kumagai and Oba) uses a static permittivity of 10.9 to 13.0 by axis.", "VASP then ran HSE06 on four of the defect's structures and on the perfect cell, with the atoms held. Those are the states that were stable in r²SCAN or might become so, with any other spin that lay lowest in PBEsol but that neither of the two could hold, and the hybrid hasn't tested any other charge. The valence-band top is the perfect cell's highest level, moved by r²SCAN's step from its k-point to the true top, and the gap of 5.9 eV is HSE06's by our DFT code.", "Where La has a partly filled d or f shell, its levels are less sure, since its structures and spins come from semilocal functionals, and a hybrid too can misplace such a shell.", "This La has its usual valence at a charge of +1, so at −1 and −2 the last electrons may be trapped on the host's atoms beside it. Only the nearest neighbours are listed, so longer bonds may be left out.", "The remaining notes are on the crystal's structure and ground state.", "The gap in r²SCAN is typically 20 to 30% too narrow, by our tests."], "caution": "Some of these results are doubtful; see the notes after them.", "structure": {"cell": {"a": 9.674, "b": 5.446, "c": 6.64, "beta": 119.52}, "sites": [["Ba", "4i", 0.2115, 0, 0.6843], ["Ca", "2a", 0, 0, 0], ["B", "4i", 0.4371, 0, 0.2449], ["O", "4i", 0.2771, 0, 0.1763], ["O", "8j", 0.0176, 0.2805, 0.2733]], "relaxed_in": "r²SCAN", "starting_structure": "a measured one from the Crystallography Open Database"}, "values": {"host_band_gap_eV": 5.9, "stable_charges": null, "transition_levels": [{"charges": "+1/-1", "above_valence_band_eV": null, "below_conduction_band_eV": null}, {"charges": "-1/-2", "above_valence_band_eV": null, "below_conduction_band_eV": null}]}, "ground_state": {"method": "r²SCAN", "program": "our DFT code", "energy_above_hull_meV_per_atom": 0, "magnetic_order": "none"}, "notes_on_the_results": {"notes": ["The study in r²SCAN has these doubts. At a charge of 0 the electron settles on La, whose empty 4f levels r²SCAN puts too low, so that charge's energy and levels aren't settled. At a charge of −2 the electron settles on La, whose empty 4f levels r²SCAN puts too low, so that charge's energy and levels aren't settled. The closed shell at a charge of −1 came out unstable beside a stable open one, from whose structure it wasn't started. So a lower form or spin of it may have been missed, and its energy and levels aren't settled. Whether a charge more negative than 0 is stable isn't known, since that turns on an energy that this method can't give. The hybrid ran only on its structures, so a level beside a charge of 0, −1 and −2 isn't settled here either.", "As the Fermi level rises through the gap, the defect's charge seems to go from +1 to −1, then −2. (+1/−1) isn't settled: at a charge of 0, the study in r²SCAN, with self-interaction taken out, traps its electron, and the hybrid binds it less than that study does, and by under 0.6 eV if at all, on a structure from that study. Whatever that state's energy, the charges +1 and −1 cross 5.25 eV above the valence-band top and 0.65 eV below the conduction-band bottom, so the donor level is at least that deep. The charge of −1 may not be stable at all, since the state at a charge of 0 may lie lower. (−1/−2) isn't settled, and came out 5.51 eV above the valence-band top and 0.39 eV below the conduction-band bottom.", "Counting from the valence-band top, the study from r²SCAN's energies, in the same gap, has (+1/0) at 4.23 eV; (0/−2) unsettled at 5.80 eV. That study's energy at a charge of 0 isn't plain r²SCAN's, whose self-interaction tends to spread a carrier. The trapped electron's energy is taken from its orbital, as calculated in the same structure without that carrier. Not all of that study's levels are settled.", "At a charge of +1, it has 9 O at 2.61 to 2.70 Å and 4 B at 3.07 to 3.18 Å, where Ba had 9 O at 2.77 to 3.01 Å and 4 B at 3.19 to 3.26 Å. At a charge of −1, it has 9 O at 2.31 to 2.75 Å and 4 B at 2.83 to 3.13 Å, where Ba had 9 O at 2.77 to 3.01 Å and 4 B at 3.19 to 3.26 Å (of which 2 O are now 3.97 Å away), and lies 0.9 Å off the site. At a charge of −2, with one unpaired electron and 46% of the atoms' spin on one La, it has 9 O at 2.40 to 2.78 Å and 4 B at 2.83 to 3.17 Å, where Ba had 9 O at 2.77 to 3.01 Å and 4 B at 3.19 to 3.26 Å (of which 2 O are now 4.54 Å away), and lies 0.9 Å off the site, and 2 O atoms have moved 0.9 Å away from the defect's site.", "With self-interaction taken out, the study in r²SCAN traps an electron 1.67 eV from the conduction-band bottom, at a charge of 0. Methods can differ by half an eV or more on such a carrier, even on one structure.", "These further numbers aren't settled. A state at a charge of 0 isn't counted, since a carrier is bound less than in r²SCAN with its self-interaction taken out. If it is counted, then by HSE06's own states, at +1, 0, −1 and −2, the metastable (+1/0) lies 0.38 eV below the conduction-band bottom.", "HSE06 often makes so wide a gap too narrow, by a few tenths of an eV or, in the widest, by over 2 eV, so levels may lie further from one edge or both than is given, and one just inside the true gap may be missed."]}, "run_times": {"this_property": ["Our DFT code, r²SCAN single point (11 atoms, 60 k-points): 13 s on 4 vCPUs (AMD EPYC).", "Our DFT code, HSE06 single point (11 atoms, 36 k-points): 19 s on 16 vCPUs (AMD EPYC).", "Our DFT code, r²SCAN single point with band energies (11 atoms, 135 k-points, bands at 4 k-points): 17 s on 4 vCPUs (AMD EPYC).", "Our DFT code, r²SCAN DFPT Γ-point phonons, permittivity and Born charges with their ground state (11 atoms, 60 k-points, further k-points of its own for the field's response): 18 s on 16 vCPUs (AMD EPYC).", "pydefect, finite-size charge corrections, 30 runs: 2 to 4 s each on 4 vCPUs (AMD EPYC), summing to 90 s.", "Its runs, timed or not, include those on the perfect crystal, and the semilocal search for the defect's structures."]}}